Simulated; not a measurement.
{"formula": "HfRhGa4", "space_group": "Cmcm", "property": "Bader charges", "method": {"name": "r²SCAN, with Bader's analysis of the density", "program": "our DFT code", "known_error": "In our tests on over 100 crystals, our DFT code's and VASP's mean charges of an element differed by 0.01 e in the median, and by about 0.3 e at most, in perchlorates, where our DFT code's match a calculation with all the electrons."}, "notes": ["Sites are numbered by element in the order of the structure's list, and are given only where an element's atoms differ by 0.05 e or more.", "A Bader charge is not an oxidation state: in a salt it's usually smaller, and in an alloy it also counts how the atoms share the space.", "Our own script averages the atoms' charges, and gives any maximum of the density on a bond between two like atoms of a non-metal or metalloid to those atoms.", "Electrons between the atoms, as in an electride, count as an atom's unless the density has a maximum there.", "The values leave out spin–orbit coupling."], "structure": {"cell": {"a": 4.078, "b": 14.841, "c": 6.532}, "sites": [["Hf", "4c", 0, 0.3735, 0.25], ["Rh", "4c", 0, 0.7203, 0.25], ["Ga", "4a", 0, 0, 0], ["Ga", "4c", 0, 0.557, 0.25], ["Ga", "8f", 0, 0.1763, 0.0454]], "relaxed_in": "r²SCAN", "starting_structure": "a calculated one from the Alexandria database"}, "values": {"mean_charges_e": {"Hf": 1.57, "Rh": -1.23, "Ga": -0.08}, "charges_of_unlike_sites_e": {"Ga1": -0.27, "Ga2": -0.15, "Ga3": 0.04}, "mean_basin_volumes_Å3": {"Hf": 15.6, "Rh": 18.9, "Ga": 16.1}}, "ground_state": {"method": "r²SCAN", "program": "our DFT code", "energy_above_hull_meV_per_atom": 103, "magnetic_order": "none"}, "run_times": {"this_property": ["Our DFT code, r²SCAN single point with Bader charges (12 atoms, 480 k-points): 19 s on 16 vCPUs (Intel Xeon)."]}}